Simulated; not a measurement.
{"formula": "SrGe2Br6", "space_group": "P2_1/c", "property": "refractive index and optical absorption", "method": {"name": "r²SCAN+rVV10 by independent particles, moved to HSE06's gap, without excitons, local fields, phonons or spin–orbit coupling", "program": "dft", "known_error": "In our tests on 54 crystals with direct gaps over 1.2 eV, it missed the refractive index measured below the gap by 3% on average, while Abbe numbers were about a quarter too high, and absorption near the edge was often only half the measured."}, "notes": ["The onsets share the error of HSE06's gap. In our tests on 31 oxides and halides of Zn, Cd, Ga, In, Ge, Sn or Sb, HSE06's gap was nearly always narrower than the measured one, by 0.55 eV on average.", "If this is a halide perovskite, its gap with the coupling is far too narrow: in our tests by 0.5 eV with germanium, and in static cubic cells by 1.1 to 2.1 with tin and 1.5 with lead.", "The remaining notes are on the crystal's structure and ground state.", "The gap of a halide in r²SCAN+rVV10 is typically 25 to 35% too narrow, by our tests."], "structure": {"cell": {"a": 7.485, "b": 6.477, "c": 14.272, "beta": 119.96}, "sites": [["Sr", "2a", 0, 0, 0], ["Ge", "4e", 0.3312, 0.0393, 0.8304], ["Br", "4e", 0.0617, 0.268, 0.8422], ["Br", "4e", 0.3345, 0.2366, 0.6741], ["Br", "4e", 0.365, 0.7456, 0.5211]], "relaxed_in": "r²SCAN+rVV10", "starting_structure": "a calculated one from the Alexandria database"}, "values": {"refractive_index_at_long_wavelengths": 2.07, "electronic_permittivity": 4.29, "refractive_index_at_589_nm": 2.17, "refractive_index_at_589_nm_by_polarisation": {"along b": 2.12, "at 49° from c": 2.17, "at 19° from a": 2.21}, "birefringence_at_long_wavelengths": 0.083, "birefringence_at_589_nm": 0.094, "abbe_number": 15, "onset_of_direct_absorption_at_1_per_μm_eV": 3.9, "onset_above_band_gap_eV": 0.27, "onset_of_direct_absorption_at_10_per_μm_eV": 4.01, "direct_absorption_at_589_nm_per_μm": 0, "efficiency_of_an_ideal_solar_cell_0.5_μm_thick_by_direct_absorption_percent": 0.1}, "ground_state": {"method": "r²SCAN+rVV10", "program": "dft", "energy_above_hull_meV_per_atom": 39, "magnetic_order": "none"}, "notes_on_the_results": {"notes": ["Every transition is moved up by 0.51 eV, which makes the least direct gap 3.79 eV, as in HSE06. The band gap in HSE06 is 3.64 eV, and without phonons nothing is absorbed between the two.", "The transition across r²SCAN+rVV10's least direct gap, at Γ, is forbidden or nearly so: its Kane energy 2|p|²/m is under 0.01 eV. The first transition at that point whose mean Kane energy is 1 eV or more lies 0.37 eV higher.", "The polarisations' onsets lie close together: their spread, from where one reaches 1 per μm to where all do, is 0.06 eV.", "Up to 11 eV, the mean ε₂, smoothed by 0.1 eV, has peaks of 5.7 at 4.4 eV, 6.2 at 6.0 eV, 4.3 at 7.5 eV and 3.9 at 9.3 eV."]}, "run_times": {"this_property": ["HSE06 single point with band energies (18 atoms, 12 k-points, bands at 7 k-points): 37 s on 16 vCPUs (Intel Xeon).", "r²SCAN+rVV10 single point with independent-particle optics (18 atoms, 36 k-points, 18-point k-mesh for the optics, 193 bands, k·p interpolation between the k-points): 64 s on 16 vCPUs (Intel Xeon).", "r²SCAN+rVV10 single point with independent-particle optics (18 atoms, 36 k-points, 1 k-point for the optics, 52 empty bands): 16 s on 16 vCPUs (AMD EPYC).", "Together these used 31 vCPU-minutes."]}}